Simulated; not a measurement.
{"step": "HCHO* → HCO* + H*", "face": "TiN(100)", "about": "Part of a network of reactions for the thermal atomic layer deposition of TiN on itself. The slab was cut from the crystal at rev-vdW-DF2's lattice (a = 4.230 Å), and is 6.4 Å thick, with its lowest 50% of atoms held and N and Ti outermost. In rev-vdW-DF2 it had the lowest surface energy of 6 endings with the film's own formula, of 6 low-index faces that aren't polar, each in its smallest cell. In rev-vdW-DF2's tests of this slab with Cl, CO and an adatom, a finer k-mesh than the energies' moved an energy of adsorption by up to 0.03 eV (1.4%), a wider cell (where the site was the same) by 0.010 eV (0.5%), and more held layers by 0.12 eV (6.2%), where the percentages are of those energies' mean size. Its low work function can bring the program's warning of density in the vacuum, but 7.5 Å more vacuum moved the energies of NH₃, NH₂ and Br by under 0.001 eV (0.1% of their binding). Vibrations are taken on a rigid slab, so by the reduced mass the stretch of a bond to one of its N, other than H's, can be a quarter or more too low.", "method": "Plane-wave PAW DFT in our DFT code. rev-vdW-DF2 made the structures and vibrations, from starts that learned potentials proposed, and r²SCAN+rVV10, optB88-vdW and RPBE are single points on those structures. optB88-vdW is close kin to rev-vdW-DF2, so their agreement shows little, and RPBE has no dispersion, so it binds large fragments too weakly. A star marks what is adsorbed. Each fragment is alone in its cell on a clean face, where a film that grows is crowded and rough. Energies are electronic, with no zero-point energy unless they say so. The slab is Ti48N48, with its lowest 48 atoms held, in a cell of 1.07 nm² by 22.5 Å, with a dipole correction. Its k-mesh is 2×2 shifted for structures and 3×3 for energies, which are extrapolated from a Gaussian smearing of 0.2 eV. Each energy had a search for lower electronic states. rev-vdW-DF2's also tested for a magnet, and the other methods have spin only where it found one. Wavenumbers are with the slab held still, so by the reduced mass the stretch of a bond to one of its atoms is too low, by up to about half where that atom is much the lighter. Reactants and products are each at their lowest found, and apart, from runs that aren't among those timed here. Free molecules and solids were relaxed in rev-vdW-DF2 too, in cells and meshes of their own, and each method has one cutoff for them and the slab. Atoms count as bonded within 1.22 times the sum of their covalent radii plus 0.1 Å, and hollows of different stacking aren't told apart.", "search": "The learned potential PET-MAD began 18 scans and 40 guesses with the bonds half made, and refined the lowest, which it also tried at 24 other places. Another learned potential climbed from 32 copies of the lowest tops. DFT tried 3 of the lowest paths, and a lower one may exist. Moves between sites and conformers are taken to be faster than the step. One calculator jumped between all these structures, which is the likely cause of any warning on its trajectory's energy.", "known_errors": ["Against 15 barriers of small molecules on Ru, Rh, Ir and NiAl, derived from measurements (three are those of functionals that match molecular beams, one of them RPBE), the mean absolute error was 0.41 eV (46% of the mean size) in rev-vdW-DF2, 0.50 (55%) in r²SCAN+rVV10, 0.35 (39%) in optB88-vdW and 0.16 (18%) in RPBE. On average rev-vdW-DF2 put the 7 from the gas 0.56 eV (77%) too low, the 5 splittings on the surface 0.29 eV (31%) too low and the 3 recombinations 0.28 eV (22%) too high. In rev-vdW-DF2, 29 differences between them of over 0.2 eV (0.87 on average) were 58% off, and 86% had the right sign. So rev-vdW-DF2 missed our pass mark (0.2 eV and 25%, with differences under 50% off and 85% right in sign). RPBE met it. Trends between faces are barely tested. No measured case had a halogen, a precursor or a large ligand, or was on Mo or a silicide.", "A random 162 steps were searched again on PET-MAD alone, about three times as hard and from another seed. In rev-vdW-DF2 its top was over 0.1 eV lower (about 14% of a typical barrier) in 24, and that much higher in 11. Only 10 of the lower ones were converged saddles that lead to the products, and those were at most 0.5 eV lower.", "As a test of the program alone, VASP made r²SCAN+rVV10 single points on the same structures for 1099 steps of smaller fragments without spin. Its barriers differed from our DFT code's by a mean 0.004 eV (0.6% of their mean size), and by at most 0.03."], "outcome": "The top is a saddle that was converged on DFT's forces, with a negative curvature along its mode. DFT relaxations from its two sides gave the structures before and after it. Those could stop at 0.05 eV/Å, so either may be a shelf and no true minimum.", "top_above_the_reactants_eV": {"rev-vdW-DF2": 1.3, "r²SCAN+rVV10": 1.38, "optB88-vdW": 1.3, "RPBE": 1.39, "range": "0.09 eV, 7% of their mean size (0.08 eV without RPBE)"}, "top_above_the_free_molecule_eV": {"rev-vdW-DF2": 0.02, "r²SCAN+rVV10": -0.28, "optB88-vdW": -0.1, "RPBE": 0.7, "range": "0.98 eV, 356% of their mean size (0.30 eV without RPBE)", "signs": "differ, but only by RPBE's"}, "reaction_energy_eV": {"rev-vdW-DF2": 0.97, "r²SCAN+rVV10": 1.11, "optB88-vdW": 1.05, "RPBE": 1.15, "range": "0.18 eV, 17% of their mean size (0.14 eV without RPBE)", "signs": "agree"}, "rates": {"about": "By transition-state theory, at kT/h over the highest in free energy of the top and the two sides, with no tunnelling, diffusion or count of equivalent paths. Where two fragments meet, a constant is per site, and is to be multiplied by both coverages. The adsorbate's atoms vibrate harmonically on a rigid slab, with imaginary modes and those under 50 cm⁻¹ raised to that, which understates the entropy of what is loosely bound.", "°C": [200, 300, 400], "forward": {"rev-vdW-DF2_zero_point_change_to_the_top_eV": -0.16, "rev-vdW-DF2_prefactor_over_the_top_at_300_°C_per_s": "7.1e+12", "log10_rate_constant_per_s": {"rev-vdW-DF2": [0.7, 2.9, 4.4], "r²SCAN+rVV10": [-0.2, 2.1, 3.8], "optB88-vdW": [0.7, 2.8, 4.4], "RPBE": [-0.3, 2.1, 3.7], "range": [1.0, 0.8, 0.7], "range_without_RPBE": [0.9, 0.8, 0.6]}}, "backward": {"rev-vdW-DF2_zero_point_change_to_the_top_eV": -0.07, "rev-vdW-DF2_prefactor_over_the_top_at_300_°C_per_s": "6.0e+12", "log10_rate_constant_per_s": {"rev-vdW-DF2": [9.9, 10.5, 10.8], "r²SCAN+rVV10": [10.5, 11.0, 11.3], "optB88-vdW": [10.8, 11.2, 11.4], "RPBE": [10.8, 11.2, 11.5], "range": [0.9, 0.7, 0.7], "range_without_RPBE": [0.9, 0.7, 0.6]}}, "from_the_gas": {"about": "Of an ideal gas that is trapped at every collision, and then either leaves or takes this step, on 15 sites a nm².", "collisions_per_site_and_s_at_10_Pa": [15000.0, 13000.0, 12000.0], "log10_chance_per_collision": {"rev-vdW-DF2": [-3.5, -3.5, -3.5], "r²SCAN+rVV10": [-0.5, -1.0, -1.3], "optB88-vdW": [-2.2, -2.5, -2.6], "RPBE": [-10.7, -9.5, -8.6], "range": [10.2, 8.5, 7.3], "range_without_RPBE": [3.0, 2.5, 2.2]}}}, "in_rev-vdW-DF2": {"apart": {"HCHO*": "C to 1 Ti; O to 1 Ti", "HCO*": "C to 1 N and 1 Ti; O to 1 Ti", "H*": "H to 1 Ti"}, "along_the_path": {"before": {"eV_against_the_top_on_the_structures_mesh": -1.3, "parting_C1–H2_Å": 1.11, "bonded": "C to 1 Ti; O to 1 Ti"}, "top": {"eV_against_the_top_on_the_structures_mesh": 0.0, "parting_C1–H2_Å": 1.81, "bonded": "C to 1 Ti; H to 1 Ti; O to 1 Ti"}, "after": {"eV_against_the_top_on_the_structures_mesh": -0.28, "parting_C1–H2_Å": 3.13, "bonded": "C to 1 Ti; H to 1 Ti; O to 1 Ti"}}, "at_the_top": {"bonds_to_the_slab_Å": {"C1–Ti(s)": [2.23], "H2–Ti(s)": [1.94], "O4–Ti(s)": [2.07]}, "own_bonds_Å": {"C1–H3": 1.11, "C1–O4": 1.29}, "bader_charge_e": -1.05, "bader_charges_e": {"C1": 0.44, "H2": -0.36, "H3": 0.02, "O4": -1.15}, "work_function_eV": {"clean": 3.17, "with_it": 3.85}, "d_band_centre_of_the_bonded_atoms_when_clean_eV": 0.79, "largest_move_of_a_slab_atom_Å": 0.22, "wavenumbers_cm-1": "724i 174 225 340 359 456 723 776 1120 1234 1300 2822", "structure_Å": "C1 0.00 0.00 1.99; H2 -1.17 1.36 1.75; H3 0.15 0.38 3.02; O4 -0.60 -1.14 1.95; Ti(s) 0.88 0.53 0.01; Ti(s) -1.60 2.12 0.01; Ti(s) -0.80 -1.94 0.04"}}, "notes": ["No barrier was sought between the gas and its adsorbed state."], "run_times": ["a search for a fragment's poses with the learned potential PET-MAD (100 atoms): 212 s on 16 vCPUs (Intel Xeon).", "a search for a step's saddles with the learned potential PET-MAD (100 atoms): 748 s on 16 vCPUs (AMD EPYC).", "rev-vdW-DF2 search for a saddle and its ends in our DFT code, with the learned potential PET-MAD choosing the steps, 2 runs (100 atoms): 389 to 913 s each on 16 vCPUs (AMD EPYC, Intel Xeon).", "rev-vdW-DF2 relaxation of a slab in our DFT code (96 atoms): 72 s on 16 vCPUs (Intel Xeon).", "rev-vdW-DF2 single point on a slab in our DFT code, with a search for lower electronic states, 3 runs (96 to 100 atoms): 50 to 385 s each on 16 vCPUs (AMD EPYC, Intel Xeon).", "r²SCAN+rVV10 single point on a slab in our DFT code, with a search for lower electronic states, 2 runs (96 to 100 atoms): 131 to 379 s each on 16 vCPUs (AMD EPYC, Intel Xeon).", "optB88-vdW single point on a slab in our DFT code, with a search for lower electronic states, 2 runs (96 to 100 atoms): 63 to 105 s each on 16 vCPUs (AMD EPYC, Intel Xeon).", "RPBE single point on a slab in our DFT code, with a search for lower electronic states, 2 runs (96 to 100 atoms): 47 to 154 s each on 16 vCPUs (Intel Xeon).", "searches for saddles and their ends with a learned potential, and not DFT (100 atoms): 28 s on one shared H100.", "rev-vdW-DF2 force constants of an adsorbate by finite differences in our DFT code (100 atoms): 344 s on 16 vCPUs (Intel Xeon)."]}